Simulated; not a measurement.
{"formula": "La4FeIn", "space_group": "Immm", "property": "magnetic moments under pressure", "method": {"name": "r²SCAN, from cells of slightly less and more volume with the shape and atoms relaxed, at 0 K", "program": "dft", "known_error": "In our tests of r²SCAN on three strongly magnetic metals, the net moment's fall with pressure was within 12% of the measured one in two of them, but three times too small in YFe₂, and in 29 crystals whose d ln m/d ln V was 1 or more, another meta-GGA found no magnetic order in half, and typically differed by a factor of two in the rest."}, "notes": ["The remaining notes are on the crystal's structure and ground state.", "r²SCAN puts the magnetic metals Cr, Fe and Co too low in energy beside many of their compounds, so one that has been made can seem unstable, most of all where that element is among its competing phases.", "r²SCAN can give a metal moments that are too large, or that the real one lacks, and can choose the wrong order."], "caution": "The crystal's structure or ground state is in some doubt; see the notes after the results.", "values": {"log_moment_slope_with_log_volume": 1.34, "hydrostatic_bulk_modulus_GPa": 36.7}, "structure": {"cell": {"a": 6.139, "b": 7.406, "c": 16.046}, "sites": [["La", "4g", 0, 0.2771, 0], ["La", "4i", 0, 0, 0.19], ["La", "8l", 0, 0.2359, 0.3797], ["Fe", "4e", 0.3109, 0, 0], ["In", "4j", 0.5, 0, 0.3054]], "relaxed_in": "r²SCAN", "starting_structure": "a calculated one from the Alexandria database"}, "ground_state": {"method": "r²SCAN", "program": "dft", "energy_above_hull_meV_per_atom": 78, "magnetic_order": "antiferromagnetic"}, "notes_on_the_results": {"notes": ["With 2% less and more volume (steps of 0.02 in ln V), and the shape and atoms relaxed, in the same magnetic order, the pressure changes by +0.76 and −0.70 GPa, which is a bulk modulus of 36.7 GPa. Each 1% of volume changes a by 0.39%, b by 0.31% and c by 0.31%.", "The integral of the spin density's size, which is 0.68 μB per atom, changes by −2.73% when squeezed and by +2.64% when stretched, so d ln m/d ln V is 1.34.", "The remaining notes are on the crystal's structure and ground state.", "The crystal's relaxation moved far from the starting structure.", "The crystal's relaxation began in space group C2/m with 12 atoms in the primitive cell, and ended within 0.03 Å of the higher symmetry of space group Immm.", "In its magnetic order, a distortion strains the crystal by up to 0.3% and shifts atoms by up to 0.05 Å, which is averaged out in the structure that is given."]}, "run_times": {"this_property": ["r²SCAN relaxation in a fixed cell, 11 runs (24 atoms, 144 k-points, spin-polarised): from 2.5 min (1 step) to 16 min (5 steps) on 16 vCPUs, summing to 88 min."]}}